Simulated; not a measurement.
{"formula": "Rb3GeSe3", "space_group": "C2/m", "property": "spin–orbit splittings at the band edges", "method": {"name": "r²SCAN with spin–orbit coupling", "program": "dft", "known_error": "In our tests on 11 semiconductors with no atom heavier than tellurium, r²SCAN's split-off energies were typically 5% under the measured ones (in Carrier and Wei, arXiv:cond-mat/0403409), while its gaps are usually too narrow, and its spin splittings have had only one test against measurement (Sakano et al., arXiv:1205.3005)."}, "notes": ["The bands, and so the gap, were made self-consistent with spin–orbit coupling, with no atom moved.", "The crystal has an inversion, which with time reversal keeps every level twofold, so no band's spins are split.", "Coordinates of k are in the reciprocal axes of the conventional cell.", "The remaining notes are on the crystal's structure and ground state.", "The gap in r²SCAN+rVV10 is typically 20 to 30% too narrow, by our tests."], "structure": {"cell": {"a": 9.294, "b": 13.208, "c": 8.609, "beta": 115.82}, "sites": [["Rb", "4e", 0.25, 0.25, 0], ["Rb", "4h", 0, 0.1645, 0.5], ["Rb", "4i", 0.2837, 0, 0.3185], ["Ge", "4i", 0.3863, 0, 0.8517], ["Se", "4i", 0.1372, 0, 0.8674], ["Se", "8j", 0.0959, 0.3534, 0.2972]], "relaxed_in": "r²SCAN+rVV10", "starting_structure": "a calculated one, made by putting other elements into a structure from the Materials Project or the Crystallography Open Database and relaxing it with the learned potential PET-OMat"}, "values": {"r²SCAN_gap_without_the_coupling_eV": 2.21, "r²SCAN_gap_with_the_coupling_eV": 2.19, "valence_top_at": "near k = (0.29, 1, −0.08)", "conduction_bottom_at": "near k = (0.33, 0, 0.33)", "valence_spin_splitting_meV": 0, "valence_spin_splitting_coefficient_α_eV_Å": 0, "conduction_spin_splitting_meV": 0, "conduction_spin_splitting_coefficient_α_eV_Å": 0}, "ground_state": {"method": "r²SCAN+rVV10", "program": "dft", "energy_above_hull_meV_per_atom": 0, "magnetic_order": "none"}, "notes_on_the_results": {"notes": ["Without the coupling, neither edge is a threefold level that lies clear of the other bands, so no split-off energy is given."]}, "run_times": {"this_property": ["r²SCAN single point (14 atoms, 3×3×3 k-mesh): 19 s on 4 vCPUs (Intel Xeon).", "r²SCAN single point (14 atoms, 84 k-points): 11 s on 16 vCPUs (Intel Xeon).", "r²SCAN single point with band energies, 2 runs (14 atoms, 3×3×3 k-mesh): 13 s (bands at 43 k-points) and 21 s (bands at 77 k-points) on 16 vCPUs (Intel Xeon).", "r²SCAN single point with band energies (14 atoms, 3×3×3 k-mesh, bands at 20 k-points): 27 s on 4 vCPUs (Intel Xeon).", "r²SCAN+SOC single point with band energies (14 atoms, 3×3×3 k-mesh, with a search for the band edges over many further k-points): 27 s on 16 vCPUs (Intel Xeon).", "Together these used 22 vCPU-minutes."]}}